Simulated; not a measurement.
{"material": "P-6m2 LiPd(0001) on Fm-3m ZrC(100)", "family": "joints between two conductors", "design": {"substrate": "ZrC", "film": "LiPd", "fit": 1}, "method": "One abrupt interface between two stoichiometric slabs in vacuum, at 0 K, with the film strained to the substrate. Indices are on the axes of each space group's standard setting. Each crystal was relaxed beforehand in r²SCAN+rVV10 in VASP. The learned potential PET-MAD ranked its faces and endings, and with D3 chose the arrangement, and but for magnetic metals and some other magnets set the film's thinning and inner displacements and each slab's far face, which DFT holds as they are. r²SCAN+rVV10 in our DFT code (PAW, 480 eV, dipole correction) relaxed up to 6 Å on each side of the interface, and the same atoms of each slab alone, for up to three pairs of endings. The values are those of the pair with the highest work of separation less the cost of its two cuts, which is the potential's less what the bare slabs gain in DFT.", "check_against_measurements": {"summary": "The works were compared with published values for 30 pairs. The 6 pairs of solid elements, whose values rest on estimated surface energies, were 0.27 J/m² off (root mean square), but the 24 of a metal on a carbide, nitride or boride, mostly measured as liquid drops and then raised by 28% (the median by which the solid metals' calculated surface energies exceed their liquids' measured surface tensions), were 1.3 J/m² too high on average, and their differences hardly beat predicting none (1.15 against 1.26 J/m²). The work functions of 41 faces, nearly all of elements, were 0.31 eV off, and 0.11 eV too low on average. Works between other compounds, and the distance, are unchecked. About a fifth of the library was added after this comparison: most of its magnets, ordered alloys and semimetals, every crystal of over 24 atoms, and those with Pr, Nd or a noble gas.", "properties": {"work of separation": {"bar": "missed, with an error in a change of 1.18 J/m², against a bar of 0.45 and 1.44 for predicting no change", "least_change_taken_as_resolved": "1.45 J/m²"}, "contact potential": {"bar": "missed, with an error in a change of 0.41 eV, against a bar of 0.30 and 0.82 for predicting no change", "least_change_taken_as_resolved": "0.45 eV"}}}, "warnings": ["Nothing tests how far the two crystals would react in time, or whether this interface could be grown. Other faces, endings or oxygen contents can give very different values."], "substrate": {"formula": "ZrC", "space_group": "Fm-3m", "lattice_lengths_A": [4.705, 4.705, 4.705], "face": "(100)", "cells_in_the_ending": 1, "outer_planes_before_relaxing": "ZrC, ZrC at 2.4 Å", "on_the_relaxed_bare_face": "each element's outermost atom lies at a depth of 0.0 Å for C and 0.0 Å for Zr", "bare_work_function_eV": 4.09}, "film": {"formula": "LiPd", "space_group": "P-6m2", "lattice_lengths_A": [2.76, 2.76, 4.127], "face": "(0001)", "cells_in_the_ending": 1, "outer_planes_before_relaxing": "Pd, Li at 2.1 Å", "on_the_relaxed_bare_face": "each element's outermost atom lies at a depth of 0.0 Å for Pd and 2.0 Å for Li", "note": "The lattice lengths are the unstrained crystal's, and the bare levels the strained film's.", "bare_work_function_eV": 5.24}, "fit": "5 cells of LiPd(0001) on 3 of ZrC(100), with [10-10] along [001], in 33.2 Å² and 60 atoms; the film is strained by +2.3% and −1.6% in the plane and −0.1% along its normal", "values": {"work_of_separation_J_per_m2": 2.22, "shortest_distance_across_A": 2.1, "contact_potential_eV": 1.15}, "standard_errors": {}, "definitions": {"work_of_separation_J_per_m2": "The energy to part the interface into two relaxed slabs, with the film still strained.", "shortest_distance_across_A": "The shortest distance between an atom of the substrate and one of the film.", "contact_potential_eV": "The film's work function less the substrate's, on the bare faces that join."}, "search": ["the learned potential PET-MAD, with D3's dispersion, relaxed 32 placings of 2 pairs of endings, and has a work of separation of 2.65 J/m² for this one", "ZrC ends, before relaxing and in one cell of its face, in ZrC, ZrC at 2.4 Å", "LiPd ends, before relaxing and in one cell of its face, in Pd, Li at 2.1 Å"], "other_endings": ["in the same DFT with LiPd ending in Li, Pd at 2.1 Å, which ranks 0.55 J/m² behind: contact potential −0.35 eV and work of separation 1.67 J/m², with a bare work function of 3.74 eV for LiPd and Li–C nearest across (its joined cell's furthest atom, of Li, moved 0.52 Å)"], "bonding": "shortest distance across 2.10 Å (Pd–C, the film's atom first); contacts within 1.17 times their covalent radii and 0.7 Å of both atoms' shortest: Pd–C 9.0 per nm² at 2.10–2.29 Å, Pd–Zr 12.0 per nm² at 2.74–2.76 Å", "structure": {"cell_A": [[3.327, 3.327, 0.0], [-6.654, 3.327, 0.0], [0.0, 0.0, 35.84]], "symbols": "Zr C Zr C Zr C Zr C Zr C Zr C Zr C Zr C Zr C Zr C Zr C Zr C Zr C Zr C Zr C Li Pd Li Pd Li Pd Li Pd Li Pd Li Pd Li Pd Li Pd Li Pd Li Pd Li Pd Li Pd Li Pd Li Pd Li Pd", "substrate_atoms": 30, "positions_from_the_learned_potential_A": [[-3.33, 3.33, 7.1], [-1.67, 4.99, 7.03], [-1.66, 4.99, 9.39], [-3.33, 3.33, 9.36], [-3.33, 3.33, 11.71], [-1.66, 4.99, 11.71], [-1.67, 5.0, 14.06], [-3.33, 3.33, 14.08], [-3.32, 3.33, 16.38], [-1.65, 4.98, 16.39], [3.32, 3.33, 7.1], [-4.99, 4.99, 7.03], [1.66, 1.66, 9.39], [3.32, 3.33, 9.36], [0.0, 0.0, 11.71], [1.66, 1.66, 11.71], [-4.98, 4.98, 14.06], [-3.32, 6.64, 14.08], [-6.65, 3.33, 16.37], [1.65, 1.67, 16.38], [-0.0, 3.33, 7.1], [-1.67, 1.66, 7.03], [-1.66, 1.66, 9.39], [-0.0, 3.33, 9.36], [0.0, 3.33, 11.71], [-1.66, 1.66, 11.71], [-1.66, 1.66, 14.05], [0.0, 3.32, 14.04], [0.0, 3.33, 16.27], [-1.66, 1.66, 16.31], [-4.33, 4.98, 28.81], [-3.17, 6.14, 26.91], [-4.31, 4.99, 24.86], [-3.16, 6.16, 22.86], [-4.4, 4.99, 20.91], [-3.18, 6.1, 19.04], [0.33, 3.65, 28.81], [-1.83, 1.48, 26.91], [0.34, 3.66, 24.86], [-1.84, 1.48, 22.82], [0.37, 3.69, 20.63], [-1.79, 1.52, 18.4], [-0.33, 0.99, 28.81], [0.83, 2.15, 26.91], [-0.32, 1.0, 24.86], [0.82, 2.17, 22.85], [-0.33, 1.06, 20.8], [0.95, 2.04, 18.5], [-1.66, 5.64, 28.81], [-3.83, 3.48, 26.91], [-1.65, 5.66, 24.86], [-3.81, 3.48, 22.86], [-1.66, 5.56, 20.92], [-3.87, 3.45, 19.04], [-2.33, 2.98, 28.81], [-1.17, 4.14, 26.91], [-2.32, 2.99, 24.86], [-1.15, 4.13, 22.85], [-2.26, 2.98, 20.81], [-1.28, 4.25, 18.51]], "relaxed_positions_A": [[-3.33, 3.33, 7.1], [-1.67, 4.99, 7.03], [-1.66, 4.99, 9.39], [-3.33, 3.33, 9.36], [-3.33, 3.33, 11.71], [-1.66, 4.99, 11.71], [-1.67, 4.99, 14.06], [-3.34, 3.33, 14.07], [-3.34, 3.31, 16.39], [-1.67, 4.98, 16.37], [3.32, 3.33, 7.1], [-4.99, 4.99, 7.03], [1.66, 1.66, 9.39], [3.32, 3.33, 9.36], [0.0, 0.0, 11.71], [1.66, 1.66, 11.71], [-4.99, 4.98, 14.06], [-3.33, 6.64, 14.07], [-6.66, 3.32, 16.39], [1.65, 1.66, 16.37], [-0.0, 3.33, 7.1], [-1.67, 1.66, 7.03], [-1.66, 1.66, 9.39], [-0.0, 3.33, 9.36], [0.0, 3.33, 11.71], [-1.66, 1.66, 11.71], [-1.67, 1.66, 14.05], [-0.01, 3.32, 14.04], [-0.01, 3.32, 16.32], [-1.68, 1.65, 16.31], [-4.3, 5.0, 28.92], [-3.14, 6.16, 27.02], [-4.29, 5.01, 24.97], [-3.13, 6.18, 22.95], [-4.37, 5.05, 20.98], [-3.14, 6.19, 19.11], [0.36, 3.67, 28.92], [-1.81, 1.5, 27.02], [0.37, 3.68, 24.97], [-1.81, 1.5, 22.9], [0.4, 3.73, 20.59], [-1.73, 1.6, 18.41], [-0.31, 1.01, 28.92], [0.85, 2.17, 27.02], [-0.3, 1.02, 24.97], [0.84, 2.19, 22.94], [-0.28, 1.11, 20.88], [1.02, 2.07, 18.54], [-1.64, 5.67, 28.92], [-3.81, 3.5, 27.02], [-1.63, 5.68, 24.97], [-3.79, 3.51, 22.95], [-1.61, 5.62, 20.98], [-3.79, 3.52, 19.11], [-2.31, 3.01, 28.92], [-1.15, 4.17, 27.02], [-2.29, 3.02, 24.97], [-1.12, 4.16, 22.93], [-2.22, 3.04, 20.89], [-1.26, 4.34, 18.53]], "largest_force_eV_per_A": 0.022}, "run_times": ["structure search with the learned potential PET-MAD and D3 (60 atoms): 76 s on 16 vCPUs (Intel Xeon).", "r²SCAN+rVV10 relaxation of a slab in our DFT code, 5 runs (30 to 60 atoms): 37 to 158 s each on 16 vCPUs (Intel Xeon).", "r²SCAN+rVV10 single point of a slab in our DFT code, 5 runs (30 to 60 atoms): 33 to 153 s each on 16 vCPUs (Intel Xeon)."]}